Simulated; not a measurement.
{"formula": "Na2InGaTe4", "space_group": "I-4", "property": "relaxed structure and formation energy", "method": {"name": "r²SCAN+rVV10", "program": "dft"}, "notes": ["A learned potential took the relaxation's first steps, and DFT finished it. No distortion of lower symmetry was looked for, except any that an order of spins or orbitals brings, so the crystal may be unstable against one.", "The values with spin–orbit coupling rest on a further run, with no atom moved. All the others leave it out.", "The hull is built from a list of measured and predicted phases of these elements, in the same method. Most of those were relaxed by a learned potential and then loosely by DFT, which in a few left the potential's cell as it was.", "A label such as Na1 counts that element's sites, in the structure's order.", "The formation energy is relative to bcc Na, fcc In, α-Ga and trigonal Te.", "Our list of phases has no other structure of this formula, so none was compared.", "The gap in r²SCAN+rVV10 is typically 20 to 30% too narrow, by our tests.", "With spin–orbit coupling a gap in r²SCAN+rVV10 is usually too narrow, so it needn't be nearer the real one than the gap without."], "structure": {"cell": {"a": 7.228, "c": 10.73}, "sites": [["Na", "2a", 0, 0, 0], ["Na", "2c", 0, 0.5, 0.25], ["In", "2b", 0, 0, 0.5], ["Ga", "2d", 0, 0.5, 0.75], ["Te", "8g", 0.2067, 0.2626, 0.6299]], "relaxed_in": "r²SCAN+rVV10", "before_relaxation": {"source": "a calculated one from the Alexandria database", "space_group": "I-4", "cell": {"a": 7.204, "c": 11.469}, "sites": [["Na", "2a", 0, 0, 0], ["Na", "2c", 0, 0.5, 0.25], ["In", "2b", 0, 0, 0.5], ["Ga", "2d", 0, 0.5, 0.75], ["Te", "8g", 0.2067, 0.2621, 0.6303]]}}, "values": {"formation_energy_eV_per_atom": -0.694, "energy_above_hull_meV_per_atom": 24, "cohesive_energy_eV_per_atom": 2.94, "band_gap_eV": 1.87, "gap_is_direct": true, "least_direct_gap_eV": 1.87, "density_g_per_cm3": 4.39, "volume_Å3_per_atom": 35.03, "magnetic_order": "none", "formation_energy_with_spin_orbit_eV_per_atom": -0.689, "band_gap_with_spin_orbit_eV": 1.7, "least_direct_gap_with_spin_orbit_eV": 1.7, "dimensions_of_bonding": 3, "is_polar": false, "nearest_neighbours_Å": {"Ga–Te": 2.61, "In–Te": 2.79, "Na–Te": 3.06}, "neighbours": {"Na1": "4 Te at 3.06 Å [NaTe₄ tetrahedron, angles 102 to 126°]", "Na2": "4 Te at 3.12 Å [NaTe₄, with angles of 100 and 131°]", "In": "4 Te at 2.79 Å [InTe₄ tetrahedron, angles 104 to 120°]", "Ga": "4 Te at 2.61 Å [GaTe₄ tetrahedron, angles 104 to 121°]", "Te": "1 Ga at 2.61 Å, 1 In at 2.79 Å and 2 Na at 3.06 and 3.12 Å"}, "lowest_mixture_of_other_formulas": [{"formula": "NaGa3Te5", "space_group": "R32", "share_of_atoms": 0.375, "formation_energy_eV_per_atom": -0.561, "structure_is_from": "the Materials Project"}, {"formula": "Na7In3Te8", "space_group": "P-1", "share_of_atoms": 0.375, "formation_energy_eV_per_atom": -0.869, "structure_is_by_analogy": true}, {"formula": "NaInTe2", "space_group": "I4/mcm", "share_of_atoms": 0.25, "formation_energy_eV_per_atom": -0.729, "structure_is_from": "the Materials Project"}], "energy_above_that_mixture_meV_per_atom": 24}, "notes_on_the_results": {"notes": ["Through its 4 Te, each Na shares corners with 4 Na (Na–Te–Na 93°), 4 In and 4 Ga. Through its 4 Te, In shares corners with 8 Na and 4 Ga. Through its 4 Te, Ga shares corners with 8 Na and 4 In.", "No moments survive from a start with parallel spins.", "The band gap is direct, at Γ."], "on_the_method": {"known_error": "On compounds with a large volume per atom in our tests, it missed measured formation enthalpies by 0.06 eV per atom and volumes by 1.7% on average. Its competing phases and elements may have used any of our builds. Put on one zero, their energies agreed within 0.13 meV per atom in nine of ten, but about one magnetic run in fifty ended in another state."}}, "run_times": {"relaxation_and_ground_state": ["The learned potential PET-MAD, first guess at the structure, which DFT may not use (8 atoms): 10 s on 4 vCPUs (AMD EPYC).", "r²SCAN+rVV10 single point, 2 runs (8 atoms): 8 s (3×3×3 k-mesh) and 19 s (32 k-points, spin-polarised) on 4 vCPUs (Intel Xeon).", "r²SCAN+rVV10 relaxation (8 atoms, 32 k-points, 7 steps): 26 s on 4 vCPUs (Intel Xeon).", "r²SCAN+rVV10 relaxation (8 atoms, 5×5×5 k-mesh, 2 steps): 11 s on 16 vCPUs (Intel Xeon).", "r²SCAN+rVV10 single point with band energies, 2 runs (8 atoms, 4×4×4 k-mesh): 14 s (bands at 3 k-points) and 42 s (bands at 53 k-points) on 4 vCPUs (Intel Xeon).", "r²SCAN+rVV10+SOC single point with band energies, 2 runs (8 atoms, 3×3×3 k-mesh): 11 s (bands at 7 k-points) and 12 s (with a search for the band edges over many further k-points) on 16 vCPUs (Intel Xeon).", "Together these used 17 vCPU-minutes."]}}